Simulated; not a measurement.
{"formula": "YAcO2Se", "space_group": "P4mm", "property": "lattice thermal conductivity", "of": {"temperature_K": 600}, "method": {"name": "the phonons' Boltzmann equation with three-phonon, four-phonon and isotope scattering, and wave-like tunnelling between branches, on forces from r²SCAN", "program": "The DFT code, phono3py 4.13 and FourPhonon 1.3, with our own scripts for the force constants", "known_error": "In our test of r²SCAN near 300 K on 44 crystals that are bonded in three dimensions, it lay typically 13% above single crystals' measured values and 50% above polycrystals', and one in ten was off by a factor of 2."}, "notes": ["Y and Ac are ordered here on sites with like surroundings, over which a real sample may mix them at random. The conductivity is the ordered model's. Scattering by disorder is left out, so the disordered alloy's may be several times lower, above all where it mixes unlike masses.", "The conductivity is a mean over directions, for the perfect lattice as it is at 0 K, whether or not that survives to this temperature.", "The force constants were fitted to the forces in 138 randomly displaced supercells, with Born charges found by perturbation theory with r²SCAN.", "The strongest bonds set the cubic forces' share, which says little of a loosely held atom.", "The carriers' medians are weighted by the heat that each mode carries, and that of the free path needn't be the product of the other two. These medians follow whichever modes still carry the heat, so more scattering can raise them.", "The carriers' speed along a direction is only its part that way, and the figures that name no direction are of the mean.", "Branches are counted from the lowest at each wavevector.", "The phonons' mesh has 2,475 wavevectors, and a listed mode's share of the heat is that of all its equivalent wavevectors together. The modes nearest Γ also stand for the longer waves that the mesh misses, so their shares, and those of the lowest frequencies, depend on the mesh.", "Tunnelling between branches is in the conductivity, and is left out of the shares of the heat and of the medians.", "Ac is taken as one isotope, and the defects that radioactive decay leaves in a real crystal, which lower its conductivity, are left out.", "Wavevectors q are in the reciprocal axes of the conventional cell.", "The vibrations are calculated without spin–orbit coupling, which can shift them with such heavy atoms.", "The remaining notes are on the crystal's structure and ground state.", "The gap in r²SCAN is typically 20 to 30% too narrow, by our tests.", "With spin–orbit coupling a gap in r²SCAN is usually too narrow, so it needn't be nearer the real one than the gap without."], "values": {"conductivity_W_per_m_K": 6.4, "conductivity_by_axis_W_per_m_K": {"a": 7.7, "b": 7.7, "c": 3.6}, "isotopically_pure_conductivity_W_per_m_K": 6.4, "conductivity_in_100_nm_grains_W_per_m_K": 4.2, "conductivity_by_axis_within_one_100_nm_grain_W_per_m_K": {"a": 5.3, "b": 5.3, "c": 1.9}, "frequency_below_which_heat_is_carried_in_100_nm_grains_cm-1": {"50%": 60, "90%": 218}, "percent_of_heat_by_the_lowest_three_branches_in_100_nm_grains": 76, "lattice_thermal_diffusivity_mm2_per_s": 3.6, "isochoric_heat_capacity_MJ_per_m3_K": 1.76, "heat_carriers": {"median_free_path_nm": 45, "median_speed_km_per_s": 2.4, "median_lifetime_ps": 16, "percent_of_heat_capacity_that_carries_half_the_heat": 2.0}, "heat_carriers_along_the_best_direction": {"median_speed_km_per_s": 2.1, "median_lifetime_ps": 15, "percent_of_heat_capacity_that_carries_half_the_heat": 1.3}, "heat_carriers_along_the_worst_direction": {"median_speed_km_per_s": 1.8, "median_lifetime_ps": 31, "percent_of_heat_capacity_that_carries_half_the_heat": 0.28}, "frequency_below_which_heat_is_carried_cm-1": {"50%": 48, "90%": 177}, "percent_of_heat_by_frequency_cm-1": {"0 to 50": 53, "50 to 100": 31, "100 to 150": 3, "150 to 200": 6, "200 to 250": 1, "250 to 300": 1, "300 to 350": 2, "over 350": 3}, "percent_of_heat_by_branch": {"1": 34, "2": 28, "3": 22, "4": 1, "5": 1, "6": 0, "7 to 15": 14}, "modes_that_carry_the_most_heat": [{"branch": 1, "at": "q = (1/15, 0, 1/11)", "equivalent_wavevectors": 8, "frequency_cm-1": 15, "speed_km_per_s": 2.5, "lifetime_ps": 140, "percent_of_heat": 2.5}, {"branch": 3, "at": "q = (1/15, 0, 0)", "equivalent_wavevectors": 4, "frequency_cm-1": 26, "speed_km_per_s": 4.7, "lifetime_ps": 51, "percent_of_heat": 2.1}, {"branch": 3, "at": "q = (1/15, 0, 1/11)", "equivalent_wavevectors": 8, "frequency_cm-1": 29, "speed_km_per_s": 4.2, "lifetime_ps": 36, "percent_of_heat": 1.9}, {"branch": 3, "at": "q = (0, 0, 1/11)", "equivalent_wavevectors": 2, "frequency_cm-1": 19, "speed_km_per_s": 4.1, "lifetime_ps": 130, "percent_of_heat": 1.6}, {"branch": 2, "at": "q = (1/15, 1/15, 1/11)", "equivalent_wavevectors": 8, "frequency_cm-1": 22, "speed_km_per_s": 2.7, "lifetime_ps": 79, "percent_of_heat": 1.6}, {"branch": 3, "at": "q = (1/15, 1/15, 1/11)", "equivalent_wavevectors": 8, "frequency_cm-1": 39, "speed_km_per_s": 4.4, "lifetime_ps": 23, "percent_of_heat": 1.2}, {"branch": 2, "at": "q = (1/15, 0, 2/11)", "equivalent_wavevectors": 8, "frequency_cm-1": 23, "speed_km_per_s": 2.6, "lifetime_ps": 76, "percent_of_heat": 1.2}, {"branch": 1, "at": "q = (1/15, 0, 0)", "equivalent_wavevectors": 4, "frequency_cm-1": 7, "speed_km_per_s": 1.8, "lifetime_ps": 190, "percent_of_heat": 1.1}], "heat_capacity_weighted_anharmonic_linewidth_percent_of_frequency": 3.0, "cubic_forces_at_classical_thermal_displacements_percent_of_harmonic": 20, "four_phonon_percent_of_heat_carrying_phonons_scattering": 9, "tunnelling_percent_of_conductivity": 2}, "structure": {"cell": {"a": 4.192, "c": 6.45}, "sites": [["Y", "1a", 0, 0, 0], ["Ac", "1b", 0.5, 0.5, 0.3406], ["O", "2c", 0.5, 0, 0.1194], ["Se", "1a", 0, 0, 0.5661]], "relaxed_in": "r²SCAN", "starting_structure": "a calculated one from the Alexandria database"}, "ground_state": {"method": "r²SCAN", "program": "dft", "energy_above_hull_meV_per_atom": 18, "magnetic_order": "none"}, "notes_on_the_results": {"notes": ["The conductivity would be 11% higher without four-phonon scattering, and 4% lower in the relaxation-time approximation.", "Our own correction for the longest sound waves, which phono3py's mesh samples poorly, gives 7% of the conductivity.", "The grains' walls are taken to scatter every phonon. The conductivity in grains includes 0.15 W/(m K) of tunnelling, which was calculated again with the walls' scattering added to the modes' widths. The values by axis within one grain include tunnelling.", "By the fitted force constants, the lowest optical mode at Γ is 104 cm⁻¹, moving the atoms mostly perpendicular to c, with 81% of its kinetic energy on Se; and the lowest mode of the waves that double the cell, at Z, is 20 cm⁻¹, moving the atoms mostly perpendicular to c, with 56% of its kinetic energy on Ac, 18% on Se and 18% on Y. Under 40 cm⁻¹ the fit can be off by tens of cm⁻¹, and can hide a weak instability. A mode can be low because its atoms are heavy, so these shares needn't show which atom is held most loosely.", "A separate calculation of its harmonic spectrum, by frozen waves, found no imaginary mode at its own wavevectors."]}, "run_times": {"this_property": ["Drawing of randomly displaced supercells: 1 s on 4 vCPUs (AMD EPYC).", "r²SCAN single point, 142 runs: from 19 s (20 atoms, 4 k-points) to 95 s (30 atoms, 2×2×2 k-mesh) on 4 vCPUs (Intel Xeon), summing to 1.7 h.", "r²SCAN DFPT permittivity and Born charges with their ground state (5 atoms, 96 k-points, 384-point k-mesh for the field's response in a reduced basis, 800-point k-mesh for the sum of the electric susceptibility): 2.1 min on 4 vCPUs (Intel Xeon).", "phono3py and FourPhonon, phonon Boltzmann transport with three-phonon scattering and randomly sampled four-phonon processes, after a fit of force constants to given forces (5 atoms, 2,475 three-phonon q-points): 3.8 min on 16 vCPUs (AMD EPYC).", "Together these used 8.1 vCPU-hours."]}}